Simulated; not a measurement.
{"formula": "BiV3O9", "space_group": "C222_1", "property": "electric field gradients and quadrupole couplings", "method": {"name": "r²SCAN", "program": "dft", "known_error": "In our tests on 74 crystals, 83 quadrupole couplings of various elements lay typically 10% from the measured ones, and within 25% four times in five, though small ones can be far off."}, "notes": ["The gradients are for atoms at rest. Vzz is the tensor's principal value of largest size. A coupling is the size of eQVzz/h, for the isotope's tabulated quadrupole moment Q (Stone, IAEA, INDC(NDS)-0833, 2021, and for Bi arXiv:2503.19488). A site's number counts its element's sites in the structure's order. The gradients are calculated with harder PAW data than usual, which can change the gradients at elements other than Bi by about a tenth.", "Spin–orbit coupling is left out, which can move the gradients at and beside Bi. In our tests it moved some heavy elements' by next to nothing, and Bi's in Bi₂Se₃ by over half.", "The remaining notes are on the crystal's structure and ground state.", "With spin–orbit coupling a gap in r²SCAN is usually too narrow, so it needn't be nearer the real one than the gap without."], "caution": "Some of these results are doubtful; see the notes after them.", "structure": {"cell": {"a": 8.997, "b": 11.779, "c": 7.521}, "sites": [["Bi", "4a", 0.1235, 0, 0], ["V", "4a", 0.7429, 0, 0], ["V", "8c", 0.0279, 0.3239, 0.468], ["O", "4b", 0, 0.3719, 0.25], ["O", "8c", 0.0147, 0.186, 0.4767], ["O", "8c", 0.1265, 0.3884, 0.9262], ["O", "8c", 0.1513, 0.0259, 0.6783], ["O", "8c", 0.1939, 0.3729, 0.5366]], "relaxed_in": "r²SCAN", "starting_structure": "a calculated one from the Alexandria database"}, "values": {"sites": {"Bi": {"Vzz_1e21_V_per_m2": 18.6, "asymmetry": 0.89, "Vzz_axis": "towards a neighbouring O", "isotope": "209Bi", "quadrupole_coupling_size_MHz": 190, "highest_NQR_line_MHz": 29.5}, "V1": {"Vzz_1e21_V_per_m2": -4.99, "asymmetry": 0.89, "isotope": "51V", "quadrupole_coupling_size_MHz": 6.28, "highest_NQR_line_MHz": 1.23}, "V2": {"Vzz_1e21_V_per_m2": 6.03, "asymmetry": 0.78, "isotope": "51V", "quadrupole_coupling_size_MHz": 7.58, "highest_NQR_line_MHz": 1.52}, "O1": {"Vzz_1e21_V_per_m2": 3.21, "asymmetry": 0.4, "isotope": "17O", "quadrupole_coupling_size_MHz": 1.99, "highest_NQR_line_MHz": 0.58}, "O2": {"Vzz_1e21_V_per_m2": -3.76, "asymmetry": 0.32, "isotope": "17O", "quadrupole_coupling_size_MHz": 2.33, "highest_NQR_line_MHz": 0.684}, "O3": {"Vzz_1e21_V_per_m2": 3.92, "asymmetry": 0.34, "isotope": "17O", "quadrupole_coupling_size_MHz": 2.43, "highest_NQR_line_MHz": 0.712}, "O4": {"Vzz_1e21_V_per_m2": 3.78, "asymmetry": 0.29, "isotope": "17O", "quadrupole_coupling_size_MHz": 2.34, "highest_NQR_line_MHz": 0.691}, "O5": {"Vzz_1e21_V_per_m2": 5.28, "asymmetry": 0.89, "isotope": "17O", "quadrupole_coupling_size_MHz": 3.27, "highest_NQR_line_MHz": 0.88}}}, "ground_state": {"method": "r²SCAN", "program": "dft", "energy_above_hull_meV_per_atom": 44, "magnetic_order": "none"}, "notes_on_the_results": {"notes": ["By Löwdin's projections, Bi's p orbital along the axis of Vzz holds 0.45 electrons, and the two across it 0.48 each on average. These counts move charge from anions to cations, so they compare only between sites with like neighbours, and to about 0.03 electron. In our tests an imbalance of under 0.2 electron followed the gradient poorly.", "Where the asymmetry is near 1, Vzz's sign and axis say little.", "The remaining notes are on the crystal's structure and ground state.", "Without spin–orbit coupling, a wide gap in r²SCAN of an oxide of Bi is typically within about 10% of the measured edge of absorption."]}, "run_times": {"this_property": ["r²SCAN single point with electric field gradients (26 atoms, 5×5×5 k-mesh, 800 eV cutoff): 25 s on 16 vCPUs (AMD EPYC).", "r²SCAN single point (26 atoms, 5×5×5 k-mesh): 24 s on 16 vCPUs (AMD EPYC).", "Together these used 13 vCPU-minutes."]}}